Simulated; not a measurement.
{"series": "A free film of monoclinic (P2₁/c) HfO2 with (100) faces, 6 layers of cations thick, at its crystal's own lattice, with n × (HCl taken up) on each face of the cell", "what_changes": "the number n", "about": "These values are gathered from the members' own records, and the series may have further members that aren't given here. A pair of members is compared in the methods that have both. The methods disagree on it if two put it in opposite orders, each by more than any stated margin, and it's otherwise too close to tell if one is within that margin. Signs are counted likewise. A percentage is null where the mean size is within the margin. Agreement between methods doesn't show that they're right.", "quantities": [{"quantity": "the mean surface energy of its two faces, against free HCl at 0 K, in J/m²", "methods_and_checks": ["Single points, in VASP unless another code is named, on r²SCAN+rVV10 structures that the learned potential PET-MAD searched, at 0 K with static nuclei. One-shot HSE06 is HSE06's energy and levels on r²SCAN+rVV10's orbitals, without self-consistency. It hasn't been checked against measurements. A search with twice the effort, from another seed, found a lower form, by over 0.02 J/m², in 3 of 34 films with an ending or moved ions that keep their phase. The largest gain was 0.09 J/m², or 8% of their mean surface energy. The records give the forms so found, but a film with no such start may have missed as much."], "members": [{"member": "n = 1", "note": "It was cut through a plane of cations, which left at least one face grooved or stepped, with its outer plane only partly filled. Its layers here are equal groups of cations in order of their heights as cut, and one may span two planes. It lies on another cut of the crystal than the one that breaks the fewest bonds, on which it ended higher or left its phase. Like films may lie on either cut, and a difference between them can be mainly due to that. The bare film that its change counts from lies on another cut of the crystal, so that change includes rearranging the film from one cut to the other. Its cut leaves two unlike faces.", "r²SCAN+rVV10": 0.873, "r²SCAN": 0.702, "PBEsol": 0.65, "LDA": 0.73, "one-shot HSE06": 0.593, "HSE06": 0.586}, {"member": "n = 2", "r²SCAN+rVV10": -0.155, "r²SCAN": -0.124, "PBEsol": -0.164, "LDA": -0.419, "one-shot HSE06": -0.043, "HSE06": -0.048}], "agreement": {"margin": 0.02, "all methods": {"on_each_member's_sign": {"agree": 2, "disagree": 0}, "on_each_pair's_order": {"agree": 1, "disagree": 0}}, "r²SCAN against r²SCAN+rVV10": {"on_each_member's_sign": {"agree": 2, "disagree": 0}, "on_each_pair's_order": {"agree": 1, "disagree": 0}, "mean_difference": -0.07, "mean_absolute_difference_as_percent_of_the_mean_size": 19.6, "mean_absolute_difference_in_changes_between_members_as_percent_of_their_mean_size": 19.6}, "PBEsol against r²SCAN+rVV10": {"on_each_member's_sign": {"agree": 2, "disagree": 0}, "on_each_pair's_order": {"agree": 1, "disagree": 0}, "mean_difference": -0.116, "mean_absolute_difference_as_percent_of_the_mean_size": 22.6, "mean_absolute_difference_in_changes_between_members_as_percent_of_their_mean_size": 20.8}, "LDA against r²SCAN+rVV10": {"on_each_member's_sign": {"agree": 2, "disagree": 0}, "on_each_pair's_order": {"agree": 1, "disagree": 0}, "mean_difference": -0.204, "mean_absolute_difference_as_percent_of_the_mean_size": 39.6, "mean_absolute_difference_in_changes_between_members_as_percent_of_their_mean_size": 11.8}, "one-shot HSE06 against r²SCAN+rVV10": {"on_each_member's_sign": {"agree": 2, "disagree": 0}, "on_each_pair's_order": {"agree": 1, "disagree": 0}, "mean_difference": -0.084, "mean_absolute_difference_as_percent_of_the_mean_size": 38.1, "mean_absolute_difference_in_changes_between_members_as_percent_of_their_mean_size": 38.1}, "HSE06 against r²SCAN+rVV10": {"on_each_member's_sign": {"agree": 2, "disagree": 0}, "on_each_pair's_order": {"agree": 1, "disagree": 0}, "mean_difference": -0.09, "mean_absolute_difference_as_percent_of_the_mean_size": 38.3, "mean_absolute_difference_in_changes_between_members_as_percent_of_their_mean_size": 38.3}}}, {"quantity": "the film's energy over the compound's usual crystal, against free HCl at 0 K, in meV per cation", "methods_and_checks": ["Single points, in VASP unless another code is named, on r²SCAN+rVV10 structures that the learned potential PET-MAD searched, at 0 K with static nuclei. One-shot HSE06 is HSE06's energy and levels on r²SCAN+rVV10's orbitals, without self-consistency. It hasn't been checked against measurements. A search with twice the effort, from another seed, found a lower form, by over 0.02 J/m², in 3 of 34 films with an ending or moved ions that keep their phase. The largest gain was 0.09 J/m², or 8% of their mean surface energy. The records give the forms so found, but a film with no such start may have missed as much."], "members": [{"member": "n = 1", "note": "It was cut through a plane of cations, which left at least one face grooved or stepped, with its outer plane only partly filled. Its layers here are equal groups of cations in order of their heights as cut, and one may span two planes. It lies on another cut of the crystal than the one that breaks the fewest bonds, on which it ended higher or left its phase. Like films may lie on either cut, and a difference between them can be mainly due to that. The bare film that its change counts from lies on another cut of the crystal, so that change includes rearranging the film from one cut to the other. Its cut leaves two unlike faces.", "r²SCAN+rVV10": 247.1, "r²SCAN": 198.7, "PBEsol": 184.0, "LDA": 206.5, "one-shot HSE06": 167.9, "HSE06": 165.9}, {"member": "n = 2", "r²SCAN+rVV10": -43.7, "r²SCAN": -35.1, "PBEsol": -46.3, "LDA": -118.5, "one-shot HSE06": -12.2, "HSE06": -13.5}], "agreement": {"margin": 3.0, "all methods": {"on_each_member's_sign": {"agree": 2, "disagree": 0}, "on_each_pair's_order": {"agree": 1, "disagree": 0}}, "r²SCAN against r²SCAN+rVV10": {"on_each_member's_sign": {"agree": 2, "disagree": 0}, "on_each_pair's_order": {"agree": 1, "disagree": 0}, "mean_difference": -19.9, "mean_absolute_difference_as_percent_of_the_mean_size": 19.6, "mean_absolute_difference_in_changes_between_members_as_percent_of_their_mean_size": 19.6}, "PBEsol against r²SCAN+rVV10": {"on_each_member's_sign": {"agree": 2, "disagree": 0}, "on_each_pair's_order": {"agree": 1, "disagree": 0}, "mean_difference": -32.8, "mean_absolute_difference_as_percent_of_the_mean_size": 22.6, "mean_absolute_difference_in_changes_between_members_as_percent_of_their_mean_size": 20.8}, "LDA against r²SCAN+rVV10": {"on_each_member's_sign": {"agree": 2, "disagree": 0}, "on_each_pair's_order": {"agree": 1, "disagree": 0}, "mean_difference": -57.7, "mean_absolute_difference_as_percent_of_the_mean_size": 39.7, "mean_absolute_difference_in_changes_between_members_as_percent_of_their_mean_size": 11.8}, "one-shot HSE06 against r²SCAN+rVV10": {"on_each_member's_sign": {"agree": 2, "disagree": 0}, "on_each_pair's_order": {"agree": 1, "disagree": 0}, "mean_difference": -23.8, "mean_absolute_difference_as_percent_of_the_mean_size": 38.1, "mean_absolute_difference_in_changes_between_members_as_percent_of_their_mean_size": 38.1}, "HSE06 against r²SCAN+rVV10": {"on_each_member's_sign": {"agree": 2, "disagree": 0}, "on_each_pair's_order": {"agree": 1, "disagree": 0}, "mean_difference": -25.5, "mean_absolute_difference_as_percent_of_the_mean_size": 38.3, "mean_absolute_difference_in_changes_between_members_as_percent_of_their_mean_size": 38.3}}}, {"quantity": "the film's gap, in eV", "methods_and_checks": ["Single points, in VASP unless another code is named, on r²SCAN+rVV10 structures that the learned potential PET-MAD searched, at 0 K with static nuclei. One-shot HSE06 is HSE06's energy and levels on r²SCAN+rVV10's orbitals, without self-consistency. The crystals' ionisation energies in HSE06, one-shot or self-consistent, against 9 from photoemission on oxides and GaN: 7% off on average (our mark is 10%), and 3 are too large in size; the changes between them are 71% off (mark 50%), and 24 of 27 go the right way. This missed our marks. A search with twice the effort, from another seed, found a lower form, by over 0.02 J/m², in 3 of 34 films with an ending or moved ions that keep their phase. The largest gain was 0.09 J/m², or 8% of their mean surface energy. The records give the forms so found, but a film with no such start may have missed as much. With hydrogen on the faces, the levels depend on which of several nearly tied arrangements is lowest. In 33 of our first 94 watered films with several forms, those within 0.1 eV of each other differed by over 0.5 eV in the vacuum's step, and by up to 1.9 eV, or 30% of an ionisation energy. One-shot gaps are wider than self-consistent ones by 10% in TiO2, 32% in CeO2, and within 5% of them in our other compounds that had both."], "members": [{"member": "n = 1", "note": "It was cut through a plane of cations, which left at least one face grooved or stepped, with its outer plane only partly filled. Its layers here are equal groups of cations in order of their heights as cut, and one may span two planes. It lies on another cut of the crystal than the one that breaks the fewest bonds, on which it ended higher or left its phase. Like films may lie on either cut, and a difference between them can be mainly due to that. The bare film that its change counts from lies on another cut of the crystal, so that change includes rearranging the film from one cut to the other. Its cut leaves two unlike faces.", "r²SCAN+rVV10": 4.52, "one-shot HSE06": 5.76, "HSE06": 5.64}, {"member": "n = 2", "r²SCAN+rVV10": 4.03, "one-shot HSE06": 5.13, "HSE06": 4.96}], "agreement": {"margin": 0.05, "all methods": {"on_each_member's_sign": {"agree": 2, "disagree": 0}, "on_each_pair's_order": {"agree": 1, "disagree": 0}}, "one-shot HSE06 against r²SCAN+rVV10": {"on_each_member's_sign": {"agree": 2, "disagree": 0}, "on_each_pair's_order": {"agree": 1, "disagree": 0}, "mean_difference": 1.17, "mean_absolute_difference_as_percent_of_the_mean_size": 27.4, "mean_absolute_difference_in_changes_between_members_as_percent_of_their_mean_size": 28.6}, "HSE06 against r²SCAN+rVV10": {"on_each_member's_sign": {"agree": 2, "disagree": 0}, "on_each_pair's_order": {"agree": 1, "disagree": 0}, "mean_difference": 1.02, "mean_absolute_difference_as_percent_of_the_mean_size": 24.0, "mean_absolute_difference_in_changes_between_members_as_percent_of_their_mean_size": 38.8}}}, {"quantity": "the crystal's ionisation energy through the film's faces, as their mean, in eV", "methods_and_checks": ["Single points, in VASP unless another code is named, on r²SCAN+rVV10 structures that the learned potential PET-MAD searched, at 0 K with static nuclei. One-shot HSE06 is HSE06's energy and levels on r²SCAN+rVV10's orbitals, without self-consistency. The crystals' ionisation energies in HSE06, one-shot or self-consistent, against 9 from photoemission on oxides and GaN: 7% off on average (our mark is 10%), and 3 are too large in size; the changes between them are 71% off (mark 50%), and 24 of 27 go the right way. This missed our marks. A search with twice the effort, from another seed, found a lower form, by over 0.02 J/m², in 3 of 34 films with an ending or moved ions that keep their phase. The largest gain was 0.09 J/m², or 8% of their mean surface energy. The records give the forms so found, but a film with no such start may have missed as much. With hydrogen on the faces, the levels depend on which of several nearly tied arrangements is lowest. In 33 of our first 94 watered films with several forms, those within 0.1 eV of each other differed by over 0.5 eV in the vacuum's step, and by up to 1.9 eV, or 30% of an ionisation energy. One-shot gaps are wider than self-consistent ones by 10% in TiO2, 32% in CeO2, and within 5% of them in our other compounds that had both."], "members": [{"member": "n = 1", "note": "It was cut through a plane of cations, which left at least one face grooved or stepped, with its outer plane only partly filled. Its layers here are equal groups of cations in order of their heights as cut, and one may span two planes. It lies on another cut of the crystal than the one that breaks the fewest bonds, on which it ended higher or left its phase. Like films may lie on either cut, and a difference between them can be mainly due to that. The bare film that its change counts from lies on another cut of the crystal, so that change includes rearranging the film from one cut to the other. Its cut leaves two unlike faces.", "r²SCAN+rVV10": 8.14, "one-shot HSE06": 8.88, "HSE06": 8.88}, {"member": "n = 2", "r²SCAN+rVV10": 8.62, "one-shot HSE06": 9.36, "HSE06": 9.38}], "agreement": {"margin": 0.05, "all methods": {"on_each_member's_sign": {"agree": 2, "disagree": 0}, "on_each_pair's_order": {"agree": 1, "disagree": 0}}, "one-shot HSE06 against r²SCAN+rVV10": {"on_each_member's_sign": {"agree": 2, "disagree": 0}, "on_each_pair's_order": {"agree": 1, "disagree": 0}, "mean_difference": 0.74, "mean_absolute_difference_as_percent_of_the_mean_size": 8.8, "mean_absolute_difference_in_changes_between_members_as_percent_of_their_mean_size": 0.0}, "HSE06 against r²SCAN+rVV10": {"on_each_member's_sign": {"agree": 2, "disagree": 0}, "on_each_pair's_order": {"agree": 1, "disagree": 0}, "mean_difference": 0.75, "mean_absolute_difference_as_percent_of_the_mean_size": 8.9, "mean_absolute_difference_in_changes_between_members_as_percent_of_their_mean_size": 4.2}}}, {"quantity": "the energy of the change from the bare film, against free HCl at 0 K, in eV for each (HCl taken up)", "methods_and_checks": ["Single points, in VASP unless another code is named, on r²SCAN+rVV10 structures that the learned potential PET-MAD searched, at 0 K with static nuclei. One-shot HSE06 is HSE06's energy and levels on r²SCAN+rVV10's orbitals, without self-consistency. It hasn't been checked against measurements. A search with twice the effort, from another seed, found a lower form, by over 0.02 J/m², in 3 of 34 films with an ending or moved ions that keep their phase. The largest gain was 0.09 J/m², or 8% of their mean surface energy. The records give the forms so found, but a film with no such start may have missed as much."], "members": [{"member": "n = 1", "note": "It was cut through a plane of cations, which left at least one face grooved or stepped, with its outer plane only partly filled. Its layers here are equal groups of cations in order of their heights as cut, and one may span two planes. It lies on another cut of the crystal than the one that breaks the fewest bonds, on which it ended higher or left its phase. Like films may lie on either cut, and a difference between them can be mainly due to that. The bare film that its change counts from lies on another cut of the crystal, so that change includes rearranging the film from one cut to the other. Its cut leaves two unlike faces.", "r²SCAN+rVV10": -2.256, "r²SCAN": -2.144, "PBEsol": -1.978, "LDA": -2.216, "one-shot HSE06": -2.092, "HSE06": -2.098}, {"member": "n = 2", "r²SCAN+rVV10": -2.0, "r²SCAN": -1.773, "PBEsol": -1.68, "LDA": -2.083, "one-shot HSE06": -1.587, "HSE06": -1.587}], "agreement": {"margin": 0.03, "all methods": {"on_each_member's_sign": {"agree": 2, "disagree": 0}, "on_each_pair's_order": {"agree": 1, "disagree": 0}}, "r²SCAN against r²SCAN+rVV10": {"on_each_member's_sign": {"agree": 2, "disagree": 0}, "on_each_pair's_order": {"agree": 1, "disagree": 0}, "mean_difference": 0.169, "mean_absolute_difference_as_percent_of_the_mean_size": 8.0, "mean_absolute_difference_in_changes_between_members_as_percent_of_their_mean_size": 44.9}, "PBEsol against r²SCAN+rVV10": {"on_each_member's_sign": {"agree": 2, "disagree": 0}, "on_each_pair's_order": {"agree": 1, "disagree": 0}, "mean_difference": 0.299, "mean_absolute_difference_as_percent_of_the_mean_size": 14.1, "mean_absolute_difference_in_changes_between_members_as_percent_of_their_mean_size": 16.4}, "LDA against r²SCAN+rVV10": {"on_each_member's_sign": {"agree": 2, "disagree": 0}, "on_each_pair's_order": {"agree": 1, "disagree": 0}, "mean_difference": -0.0215, "mean_absolute_difference_as_percent_of_the_mean_size": 2.9, "mean_absolute_difference_in_changes_between_members_as_percent_of_their_mean_size": 48.0}, "one-shot HSE06 against r²SCAN+rVV10": {"on_each_member's_sign": {"agree": 2, "disagree": 0}, "on_each_pair's_order": {"agree": 1, "disagree": 0}, "mean_difference": 0.288, "mean_absolute_difference_as_percent_of_the_mean_size": 13.6, "mean_absolute_difference_in_changes_between_members_as_percent_of_their_mean_size": 97.3}, "HSE06 against r²SCAN+rVV10": {"on_each_member's_sign": {"agree": 2, "disagree": 0}, "on_each_pair's_order": {"agree": 1, "disagree": 0}, "mean_difference": 0.285, "mean_absolute_difference_as_percent_of_the_mean_size": 13.4, "mean_absolute_difference_in_changes_between_members_as_percent_of_their_mean_size": 99.6}}}, {"quantity": "the mean surface stress, in N/m", "methods_and_checks": ["Single points, in VASP unless another code is named, on r²SCAN+rVV10 structures that the learned potential PET-MAD searched, at 0 K with static nuclei. One-shot HSE06 is HSE06's energy and levels on r²SCAN+rVV10's orbitals, without self-consistency. It hasn't been checked against measurements. A search with twice the effort, from another seed, found a lower form, by over 0.02 J/m², in 3 of 34 films with an ending or moved ions that keep their phase. The largest gain was 0.09 J/m², or 8% of their mean surface energy. The records give the forms so found, but a film with no such start may have missed as much."], "members": [{"member": "n = 1", "note": "It was cut through a plane of cations, which left at least one face grooved or stepped, with its outer plane only partly filled. Its layers here are equal groups of cations in order of their heights as cut, and one may span two planes. It lies on another cut of the crystal than the one that breaks the fewest bonds, on which it ended higher or left its phase. Like films may lie on either cut, and a difference between them can be mainly due to that. The bare film that its change counts from lies on another cut of the crystal, so that change includes rearranging the film from one cut to the other. Its cut leaves two unlike faces.", "r²SCAN+rVV10": -0.94}, {"member": "n = 2", "r²SCAN+rVV10": -1.19}]}]}